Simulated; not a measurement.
{"formula": "ZrTi3Zn8", "space_group": "P3m1", "property": "a calculation that gave no result", "of": {"calculation": "magnetocrystalline anisotropy", "settings": {"functional": "r2SCAN", "self-consistent": false}}, "method": {"name": "magnetocrystalline anisotropy, for the crystal as relaxed in r²SCAN", "program": "dft"}, "notes": ["The remaining notes are on the crystal's structure and ground state.", "r²SCAN can give a metal moments that are too large, or that the real one lacks, and can choose the wrong order."], "structure": {"cell": {"a": 5.074, "c": 8.198}, "sites": [["Zr", "1a", 0, 0, 0], ["Ti", "1a", 0, 0, 0.3723], ["Ti", "1b", "1/3", "2/3", 0.5008], ["Ti", "1b", "1/3", "2/3", 0.8642], ["Zn", "1c", "2/3", "1/3", 0.4364], ["Zn", "1c", "2/3", "1/3", 0.9349], ["Zn", "3d", 0.4954, 0.5046, 0.1887], ["Zn", "3d", 0.8377, 0.1623, 0.6821]], "relaxed_in": "r²SCAN", "starting_structure": "a calculated one from the Alexandria database"}, "ground_state": {"method": "r²SCAN", "program": "dft", "energy_above_hull_meV_per_atom": 4, "magnetic_order": "ferromagnetic"}, "notes_on_the_results": {"notes": ["The anisotropy is not settled, since the spins' response to spin–orbit coupling could not be solved."]}, "run_times": {"this_calculation": ["r²SCAN single point with force-theorem magnetic anisotropy, stopped by an error (12 atoms, 243 k-points, spin-polarised): 49 s on 16 vCPUs (AMD EPYC)."]}}